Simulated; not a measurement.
{"material": "amorphous As₃₁Ge₂₇Te₄₂", "nominal_atomic_percent": {"As": 31.0, "Ge": 27.0, "Te": 42.0}, "how_its_cells_were_made": "A learned potential (a NEP) cooled 6 melts of about 100 atoms (starting temperature 1200 K) at 0.7 K/ps, under 0.3 GPa, and another, PET-MAD, annealed them. VASP, in r²SCAN+rVV10 without spin, then relaxed each glass's atoms and volume at 0 K. The melts were cooled under a load, which was chosen to bring six trial glasses near their measured densities. So fast a quench leaves more disorder than a real glass has, and the composition may really crystallise or unmix.", "cell": "Number 2 of 6. One cell's values scatter about the glass's.", "atoms_in_the_cell": {"As": 32, "Ge": 28, "Te": 43}, "structure": {"method": "A learned potential's quench, last relaxed in r²SCAN+rVV10 by our DFT code.", "cubic_cell_side_angstrom": 14.769, "positions_angstrom": {"As": [[2.69, 11.04, 13.42], [11.1, 10.02, 12.71], [5.54, 6.75, 13.34], [9.9, 5.17, 3.9], [2.87, 5.78, 3.6], [13.61, 9.73, 8.01], [13.38, 8.37, 0.71], [14.64, 1.55, 11.47], [8.08, 1.24, 2.71], [2.55, 3.42, 3.19], [5.41, 13.2, 2.1], [9.21, 6.14, 1.71], [10.48, 7.32, 5.05], [11.88, 10.75, 3.16], [6.68, 3.12, 3.6], [7.15, 8.55, 13.85], [2.61, 8.33, 1.14], [10.22, 6.3, 7.29], [4.75, 12.99, 11.01], [12.75, 4.95, 9.88], [6.57, 0.21, 0.92], [7.2, 12.31, 3.47], [10.1, 9.93, 1.6], [4.67, 2.29, 2.38], [11.27, 13.08, 2.59], [1.15, 4.11, 14.58], [1.21, 6.54, 2.02], [7.82, 14.4, 4.6], [8.37, 8.61, 4.95], [4.91, 12.22, 13.34], [11.08, 8.43, 14.58], [6.32, 6.43, 9.14]], "Ge": [[1.58, 3.22, 12.3], [0.73, 9.43, 6.55], [13.0, 3.39, 11.73], [3.02, 0.06, 10.62], [9.39, 2.88, 9.21], [6.73, 14.47, 8.52], [7.78, 5.71, 7.22], [10.22, 12.71, 9.11], [2.34, 6.11, 6.05], [0.27, 4.61, 9.04], [0.67, 1.78, 0.49], [10.6, 3.6, 14.5], [3.07, 2.42, 5.38], [7.25, 4.63, 1.71], [0.02, 11.33, 9.85], [1.83, 9.89, 2.89], [5.78, 10.08, 12.46], [7.32, 5.18, 12.59], [4.51, 11.14, 9.08], [9.07, 12.28, 1.78], [12.31, 2.15, 3.06], [1.6, 11.62, 6.03], [10.24, 13.86, 4.68], [8.43, 8.35, 2.53], [4.56, 7.68, 2.69], [13.35, 10.77, 1.14], [8.17, 7.77, 10.14], [12.99, 11.84, 7.01]], "Te": [[12.38, 12.0, 13.79], [12.43, 4.76, 3.28], [12.84, 8.5, 11.48], [14.25, 12.77, 4.96], [0.82, 11.97, 1.62], [4.95, 5.63, 0.87], [1.41, 12.92, 12.21], [6.25, 4.17, 10.44], [13.66, 0.68, 13.76], [4.04, 4.37, 6.91], [12.98, 13.46, 9.11], [6.14, 12.31, 7.22], [0.09, 8.37, 4.22], [0.13, 8.55, 13.37], [3.47, 9.15, 11.64], [6.49, 6.78, 5.16], [9.51, 6.39, 11.91], [0.65, 1.72, 6.15], [1.27, 2.2, 8.74], [4.33, 0.33, 4.13], [10.19, 8.54, 8.62], [13.44, 4.73, 14.02], [7.73, 3.2, 14.28], [2.93, 0.45, 0.15], [14.62, 5.67, 6.69], [1.95, 5.42, 10.88], [11.48, 1.26, 5.4], [8.4, 13.54, 14.42], [2.85, 8.24, 7.5], [3.59, 11.15, 4.43], [10.38, 11.8, 6.42], [11.97, 3.04, 8.28], [4.71, 1.26, 8.52], [2.07, 12.66, 8.4], [10.98, 1.28, 1.04], [9.33, 0.34, 8.06], [6.36, 9.56, 1.36], [3.91, 1.85, 12.71], [7.16, 13.94, 11.03], [14.69, 1.07, 2.88], [7.95, 3.21, 6.83], [10.68, 2.27, 12.13], [7.48, 10.29, 10.49]]}}, "density": {"method": "The volume that VASP's r²SCAN+rVV10 gave after the learned potential's quench.", "known_error": "It was about 4% under the measured density in 32 chalcogenide glasses and films.", "g_per_cm3": 5.11}, "thermal_conductivity": {"method": "Calculated by the harmonic theory of Allen and Feldman, in r²SCAN+rVV10 without spin, by our plane-wave PAW DFT code. That relaxed the cell's atoms again at its volume, to 0.003 eV/Å, and found its force constants by perturbation theory, at 300 eV and Γ. They were interpolated to 4×4×4 wavevectors. The long-ranged forces of the Born charges are left out in this cell, where the filled and empty levels at that k-point, which may be a defect's, lie within 0.5 eV, and the levels there are smeared by 0.05 eV. A mode's diffusivity sums its couplings to the others by the heat flux, and we gave that sum's delta function a Gaussian's standard deviation of 0.36 meV, which is four spacings of the lower half of the modes. The modes have Bose–Einstein statistics, and the structure is frozen at every temperature. Anharmonicity, the long free paths of sound waves, any electrons' heat and a film's interfaces are left out.", "known_error": "It usually reads low, and it failed its check on changes. For about 35 chalcogenide glasses and films at room temperature, it gave a median of about 0.75 of the measured value, and 0.6 to 1.15 for eight in ten. Most bulk selenides read about 0.7, as did Ge₂Sb₂Te₅, the best-measured film, while one laboratory's films and two Te-rich glasses mostly read high. It followed the changes among bulk Ge–Ga–Se glasses, but among like tellurides it did worse than assuming none. Other temperatures are unchecked, and many such glasses soften or crystallise below 600 K.", "at_300_k_w_per_m_k": 0.126, "along_x_y_and_z_at_300_k_w_per_m_k": [0.124, 0.121, 0.134], "by_temperature_w_per_m_k": {"100 K": 0.117, "150 K": 0.122, "200 K": 0.125, "250 K": 0.126, "300 K": 0.126, "400 K": 0.127, "500 K": 0.127, "600 K": 0.128}}, "run_times": ["r²SCAN+rVV10 relaxation, perturbation theory and Allen–Feldman sums in our DFT code (103 atoms): 2,779 s on 16 vCPUs (AMD EPYC)."]}